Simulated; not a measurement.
{"formula": "Pt3In7", "space_group": "Im-3m", "property": "Seebeck coefficient against doping and temperature", "of": {"carriers": "electrons"}, "method": {"name": "Boltzmann equation at a constant relaxation time, on r²SCAN's bands with spin–orbit coupling", "program": "The DFT code and BoltzTraP2 26.3.1", "known_error": "In our tests on six undoped semimetals at 300 K, it had the wrong sign in four, and missed the measured coefficients by 9 to 177 μV/K. In later tests with the DFT code on ScAs and WSi₂, whose bands overlap by over 1 eV, it had the right signs, and missed their small coefficients by up to 7 μV/K. Our only test on a doped crystal whose bands overlap by over 0.1 eV in r²SCAN was Cu₃SbSe₄, which is really a semiconductor, and there it missed measured coefficients by up to 340 μV/K."}, "notes": ["Each mass is that of one parabolic band with as many electrons and the same conductivity or Seebeck coefficient. Those are of the electrons alone, and count the undoped crystal's own among them.", "While one sign of carrier conducts, the coefficient depends on how the relaxation time changes with energy, and not on its length. The second set of values has scattering in proportion to the density of states, which in doped crystals missed measurements by more, nearly always falling short, and sometimes had the wrong sign. Among undoped semimetals it had the measured sign in CoSi, NbP, NbAs, TaAs and ScAs, but on r²SCAN's bands not in Fe₂VAl.", "Doping only moves the Fermi level in the static crystal's bands, which is crude at 10²¹ per cm³. Phonon drag and polarons are left out, and whether the crystal can be so doped or so heated isn't calculated."], "caution": "Some of these results are doubtful; see the notes after them.", "structure": {"cell": {"a": 9.506}, "sites": [["Pt", "12e", 0.3455, 0, 0], ["In", "12d", 0.25, 0, 0.5], ["In", "16f", 0.1626, 0.1626, 0.1626]], "relaxed_in": "r²SCAN", "starting_structure": "a measured one from the Crystallography Open Database"}, "values": {"net_doping_per_cm3": [1e+18, 1e+19, 1e+20, 1e+21], "seebeck_coefficient_microvolt_per_K": {"300 K": [0, 0, -1, 1], "600 K": [-2, -2, -1, 2], "900 K": [-2, -2, -1, 3]}, "seebeck_coefficient_with_scattering_by_density_of_states_microvolt_per_K": {"300 K": [-6, -6, -7, -6], "600 K": [-16, -16, -15, -9], "900 K": [-22, -22, -21, -11]}, "conductivity_over_relaxation_time_1e18_per_ohm_m_s": {"300 K": [390, 390, 390, 390], "600 K": [390, 390, 390, 390], "900 K": [380, 380, 380, 380]}, "undoped_seebeck_coefficient_microvolt_per_K": {"300 K": 0, "600 K": -2, "900 K": -2}, "undoped_seebeck_coefficient_with_scattering_by_density_of_states_microvolt_per_K": {"300 K": -6, "600 K": -16, "900 K": -22}, "undoped_conductivity_over_relaxation_time_1e18_per_ohm_m_s": {"300 K": 390, "600 K": 390, "900 K": 380}, "undoped_carriers_of_each_sign_per_cm3": {"300 K": 2.1e+21, "600 K": 2.1e+21, "900 K": 2.1e+21}, "fermi_level_above_the_conduction_band_bottom_eV": {"300 K": [0.55, 0.55, 0.56, 0.66], "600 K": [0.56, 0.56, 0.57, 0.66], "900 K": [0.56, 0.56, 0.57, 0.66]}, "conductivity_mass_in_electron_masses": {"300 K": [0.26, 0.26, 0.26, 0.29], "600 K": [0.27, 0.27, 0.27, 0.29], "900 K": [0.28, 0.28, 0.28, 0.3]}, "seebeck_mass_in_electron_masses": {"300 K": [0.64, 0.65, 0.7, 0.41], "600 K": [0.68, 0.68, 0.66, 0.44], "900 K": [0.64, 0.64, 0.62, 0.43]}, "highest_power_factor_over_relaxation_time_1e10_W_per_m_K2_s": {"300 K": 0.065, "600 K": 0.13, "900 K": 0.15}, "doping_at_that_power_factor_per_cm3": {"300 K": 3e+20, "600 K": 1e+17, "900 K": 1e+17}, "seebeck_coefficient_at_that_power_factor_microvolt_per_K": {"300 K": -1, "600 K": -2, "900 K": -2}, "overlap_of_these_bands_eV": 1.75}, "ground_state": {"method": "r²SCAN", "program": "dft", "energy_above_hull_meV_per_atom": 14, "magnetic_order": "none"}, "notes_on_the_results": {"notes": ["The undoped crystal's own electrons and holes change the coefficient by 10 μV/K or more up to 10²¹ per cm³ at 300 K, up to 10²¹ at 600 K and up to 10²¹ at 900 K, and the second set's often at heavier doping and lower temperature too. Those values, of which some even have their sign reversed, hang on the overlap, and on giving electrons and holes the same relaxation time. HSE06 gives these bands no gap.", "The bands have an overlap of 1.75 eV, against an overlap of 1.60 eV without spin–orbit coupling. A narrow gap or an overlap can change much with the method, and these results with it.", "Within 0.3 eV of their bottom, the conduction bands have minima at a point near k = (0.67, 0.33, 0.33) (8 valleys), at a point near k = (0.83, 0.17, 0.17) (8 valleys, 0.09 eV higher) and at P (2 valleys, 0.20 eV higher). Here k is in the reciprocal axes of the conventional cell. Valleys with a barrier of under 15 meV between them count as one.", "BoltzTraP2 interpolated the bands from 515 k-points that symmetry leaves distinct, and misses further points in and around the overlap by about 5 meV.", "If the real crystal has a gap, even HSE06 may leave it too narrow or closed, since the structure was relaxed without one, which can move the bonds that set it.", "The undoped values hang on the overlap, and the coefficient above all on the assumption that electrons and holes have the same relaxation time.", "The highest power factor is sought among the dopings of 10¹⁷ to 10²¹ per cm³ that give the coefficient the carriers' own sign, and leave the Fermi level within 0.5 eV of the overlap. At 600 and 900 K it is still rising at one of those limits. At 300, 600 and 900 K its coefficient is under 100 μV/K in size, so the carriers' own conduction of heat would leave a poor thermoelectric."]}, "run_times": {"this_property": ["r²SCAN+SOC single point with band energies, 6 runs (20 atoms, 5×5×5 k-mesh): from 19 s (bands at 10 k-points) to 2.2 min (bands at 130 k-points) on 16 vCPUs (AMD EPYC), summing to 9.3 min.", "BoltzTraP2, band interpolation and Boltzmann transport (20 atoms, 21 bands, 515 irreducible k-points): 9 s on 4 vCPUs (AMD EPYC).", "BoltzTraP2, band interpolation and search for valleys (20 atoms, 21 bands, 515 irreducible k-points): 6 s on 4 vCPUs (AMD EPYC).", "Together these used 2.5 vCPU-hours."]}}